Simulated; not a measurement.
{"material": "P6₃/mmc Ti₂GaN(10-10) on Cmc2₁ MoP₂(010)", "family": "joints between two conductors", "design": {"substrate": "MoP2", "film": "Ti2GaN", "fit": 1}, "method": "One abrupt interface between two stoichiometric slabs in vacuum, at 0 K, with the film strained to the substrate. Indices are on the axes of each space group's standard setting. Each crystal was relaxed beforehand in r²SCAN+rVV10 in VASP. The learned potential PET-MAD ranked its faces and endings, and with D3 chose the arrangement, and but for magnetic metals and some other magnets set the film's thinning and inner displacements and each slab's far face, which DFT holds as they are. r²SCAN+rVV10 in our DFT code (PAW, 480 eV, dipole correction) relaxed up to 6 Å on each side of the interface, and the same atoms of each slab alone, for up to three pairs of endings. The values are those of the pair with the highest work of separation less the cost of its two cuts, which is the potential's less what the bare slabs gain in DFT.", "check_against_measurements": {"summary": "The works were compared with published values for 30 pairs. The 6 pairs of solid elements, whose values rest on estimated surface energies, were 0.27 J/m² off (root mean square), but the 24 of a metal on a carbide, nitride or boride, mostly measured as liquid drops and then raised by 28% (the median by which the solid metals' calculated surface energies exceed their liquids' measured surface tensions), were 1.3 J/m² too high on average, and their differences hardly beat predicting none (1.15 against 1.26 J/m²). The work functions of 41 faces, nearly all of elements, were 0.31 eV off, and 0.11 eV too low on average. Works between other compounds, and the distance, are unchecked. About a fifth of the library was added after this comparison: most of its magnets, ordered alloys and semimetals, every crystal of over 24 atoms, and those with Pr, Nd or a noble gas.", "properties": {"work of separation": {"bar": "missed, with an error in a change of 1.18 J/m², against a bar of 0.45 and 1.44 for predicting no change", "least_change_taken_as_resolved": "1.45 J/m²"}, "contact potential": {"bar": "missed, with an error in a change of 0.41 eV, against a bar of 0.30 and 0.82 for predicting no change", "least_change_taken_as_resolved": "0.45 eV"}}}, "warnings": ["Nothing tests how far the two crystals would react in time, or whether this interface could be grown. Other faces, endings or oxygen contents can give very different values."], "substrate": {"formula": "MoP2", "space_group": "Cmc2_1", "lattice_lengths_A": [3.156, 11.183, 4.99], "face": "(010)", "cells_in_the_ending": 1, "outer_planes_before_relaxing": "P, MoP at 1.3 Å", "on_the_relaxed_bare_face": "each element's outermost atom lies at a depth of 0.0 Å for P and 1.3 Å for Mo", "bare_work_function_eV": 4.91}, "film": {"formula": "Ti2GaN", "space_group": "P6_3/mmc", "lattice_lengths_A": [2.993, 2.993, 13.243], "face": "(10-10)", "cells_in_the_ending": 1, "outer_planes_before_relaxing": "Ga, Ti₂ at 0.9 Å, N₂ at 1.7 Å, Ti₂Ga at 2.6 Å", "on_the_relaxed_bare_face": "each element's outermost atom lies at a depth of 0.0 Å for Ga, 0.8 Å for Ti and 1.5 Å for N", "note": "The lattice lengths are the unstrained crystal's, and the bare levels the strained film's.", "bare_work_function_eV": 4.02}, "fit": "2 cells of Ti₂GaN(10-10) on 5 of MoP₂(010), with [1-210] along [10-1], in 78.7 Å² and 170 atoms; the film is strained by +1.6% and −2.2% in the plane and +0.3% along its normal", "values": {"work_of_separation_J_per_m2": 1.53, "shortest_distance_across_A": 2.37, "contact_potential_eV": -0.9}, "standard_errors": {}, "definitions": {"work_of_separation_J_per_m2": "The energy to part the interface into two relaxed slabs, with the film still strained.", "shortest_distance_across_A": "The shortest distance between an atom of the substrate and one of the film.", "contact_potential_eV": "The film's work function less the substrate's, on the bare faces that join."}, "search": ["the learned potential PET-MAD, with D3's dispersion, relaxed 32 placings, and has a work of separation of 1.99 J/m² for this one", "MoP₂ ends, before relaxing and in one cell of its face, in P, MoP at 1.3 Å", "Ti₂GaN ends, before relaxing and in one cell of its face, in Ga, Ti₂ at 0.9 Å, N₂ at 1.7 Å, Ti₂Ga at 2.6 Å"], "other_endings": [], "bonding": "shortest distance across 2.37 Å (Ti–P, the film's atom first); contacts within 1.17 times their covalent radii and 0.7 Å of both atoms' shortest: Ti–P 8.9 per nm² at 2.37–2.94 Å, Ga–P 3.8 per nm² at 2.48–2.59 Å, Ga–Mo 1.3 per nm² at 2.99 Å, Ti–Mo 1.3 per nm² at 3.11 Å", "structure": {"cell_A": [[3.156, 4.99, 0.0], [-12.623, 4.99, 0.0], [0.0, 0.0, 43.2]], "symbols": "P Mo P P Mo P P Mo P P Mo P P Mo P P Mo P P Mo P P Mo P P Mo P P Mo P P Mo P P Mo P P Mo P P Mo P P Mo P P Mo P P Mo P P Mo P P Mo P P Mo P P Mo P P Mo P P Mo P P Mo P P Mo P P Mo P P Mo P P Mo P P Mo P P Mo P Ga Ti Ti N N Ti Ti Ga Ti Ti Ga N N Ti Ti Ga Ti Ti Ga N N Ti Ti Ga Ti Ti Ga N N Ti Ti Ga Ti Ti Ga N N Ti Ti Ga Ga Ti Ti N N Ti Ti Ga Ti Ti Ga N N Ti Ti Ga Ti Ti Ga N N Ti Ti Ga Ti Ti Ga N N Ti Ti Ga Ti Ti Ga N N Ti Ti Ga", "substrate_atoms": 90, "positions_from_the_learned_potential_A": [[-7.9, 8.58, 6.54], [-9.47, 9.96, 7.89], [-7.89, 6.9, 7.94], [-11.05, 4.4, 9.63], [-9.47, 7.48, 9.86], [-7.9, 6.0, 11.06], [-9.47, 8.47, 12.16], [-11.04, 4.99, 13.35], [-9.47, 6.89, 13.62], [-9.47, 4.4, 15.17], [-7.89, 7.48, 15.44], [-9.47, 5.97, 16.64], [-7.89, 8.48, 17.71], [-0.0, 0.02, 18.92], [-7.87, 6.86, 19.13], [-7.86, 9.32, 20.66], [-6.34, 7.43, 20.97], [-8.0, 5.96, 21.99], [-7.9, 3.59, 6.54], [-9.47, 4.97, 7.89], [-4.74, 6.9, 7.94], [-7.89, 4.4, 9.63], [-6.32, 7.48, 9.86], [-4.74, 6.0, 11.06], [-6.31, 8.47, 12.16], [-7.89, 4.99, 13.35], [-6.31, 6.89, 13.62], [-6.31, 4.4, 15.17], [-4.73, 7.48, 15.44], [-6.31, 5.97, 16.64], [-7.88, 3.46, 17.74], [-9.45, 4.97, 18.9], [-4.74, 6.85, 19.2], [-7.88, 4.22, 20.76], [-3.16, 7.4, 20.99], [-4.74, 5.99, 22.29], [-4.74, 3.59, 6.54], [-6.31, 4.97, 7.89], [-4.74, 1.91, 7.94], [-4.74, 4.4, 9.63], [-3.16, 7.48, 9.86], [-1.58, 6.0, 11.06], [-6.31, 3.48, 12.16], [-4.73, 4.99, 13.35], [-3.16, 6.89, 13.62], [-3.16, 4.4, 15.17], [-4.73, 2.49, 15.44], [-3.16, 5.97, 16.64], [-4.74, 3.49, 17.74], [-6.32, 4.96, 18.95], [-4.75, 1.9, 19.2], [-4.77, 4.34, 20.86], [-3.16, 2.51, 20.92], [-1.5, 6.11, 22.39], [1.57, 3.59, 6.54], [-0.0, 4.97, 7.89], [-11.05, 6.9, 7.94], [1.57, 4.4, 9.63], [-0.0, 2.49, 9.86], [-11.05, 6.0, 11.06], [0.0, 3.48, 12.16], [1.58, 4.99, 13.35], [0.0, 1.9, 13.62], [-9.47, 9.39, 15.17], [-11.04, 7.48, 15.44], [0.0, 0.98, 16.64], [1.57, 3.53, 17.71], [0.0, 5.01, 18.96], [-11.04, 6.9, 19.11], [1.6, 4.42, 20.81], [-9.47, 7.51, 20.84], [-11.07, 6.1, 21.92], [-1.58, 3.59, 6.54], [-3.16, 4.97, 7.89], [-1.58, 1.91, 7.94], [-1.58, 4.4, 9.63], [-3.16, 2.49, 9.86], [-1.58, 1.01, 11.06], [-3.16, 3.48, 12.16], [-1.58, 4.99, 13.35], [-3.16, 1.9, 13.62], [-0.0, 4.4, 15.17], [-1.58, 2.49, 15.44], [0.0, 5.97, 16.64], [-1.58, 3.53, 17.73], [-3.16, 4.98, 18.98], [-1.6, 1.93, 19.16], [-1.59, 4.47, 20.91], [0.02, 2.56, 20.86], [-1.55, 1.2, 22.15], [-3.96, 2.86, 36.66], [-4.94, 5.29, 35.8], [-1.4, 2.92, 35.8], [0.4, 3.5, 35.18], [-6.75, 4.72, 35.18], [-6.87, 6.57, 34.26], [2.1, 4.14, 34.26], [-3.18, 4.1, 34.17], [-4.19, 6.58, 33.35], [-0.59, 4.13, 33.35], [-7.9, 9.11, 33.57], [1.19, 4.72, 32.52], [-5.97, 5.99, 32.52], [-7.72, 5.38, 31.65], [1.36, 2.84, 31.65], [-3.97, 2.86, 31.68], [-4.97, 5.35, 30.81], [-1.39, 2.87, 30.81], [-8.7, 7.85, 30.8], [0.37, 3.49, 29.94], [-6.73, 4.73, 29.94], [-6.91, 6.63, 29.07], [2.12, 4.09, 29.06], [-3.17, 4.11, 29.04], [-4.17, 6.6, 28.24], [-0.61, 4.11, 28.24], [-7.89, 9.13, 28.29], [1.11, 4.72, 27.34], [-5.9, 5.98, 27.35], [-7.68, 5.4, 26.5], [1.32, 2.83, 26.44], [-3.95, 2.88, 26.37], [-4.95, 5.39, 25.6], [-1.39, 2.83, 25.66], [-8.65, 7.91, 25.95], [-1.3, 0.96, 24.86], [-5.07, 7.3, 24.81], [-6.67, 6.56, 23.9], [1.82, 4.22, 23.66], [-8.01, 8.94, 23.35], [-2.38, 5.36, 36.66], [-6.52, 2.8, 35.8], [0.17, 5.42, 35.8], [-1.18, 1.0, 35.18], [-5.17, 7.21, 35.18], [-8.45, 4.07, 34.26], [0.52, 1.65, 34.26], [-1.6, 6.6, 34.17], [-5.77, 4.09, 33.35], [-2.16, 1.63, 33.35], [-9.48, 6.61, 33.57], [-0.38, 2.23, 32.52], [-7.55, 3.5, 32.52], [-6.14, 7.87, 31.65], [-0.22, 0.35, 31.65], [-2.39, 5.36, 31.68], [-6.55, 2.86, 30.81], [0.19, 5.36, 30.81], [-10.28, 5.36, 30.8], [-1.21, 0.99, 29.94], [-5.15, 7.23, 29.94], [-8.48, 4.13, 29.08], [0.55, 1.6, 29.07], [-1.6, 6.6, 29.04], [-5.74, 4.11, 28.23], [-2.19, 1.62, 28.24], [-9.51, 6.57, 28.21], [-0.44, 2.23, 27.36], [-7.47, 3.5, 27.36], [-6.08, 7.88, 26.52], [-0.28, 0.33, 26.51], [-2.4, 5.34, 26.42], [-6.55, 2.92, 25.63], [0.15, 5.32, 25.6], [-10.32, 5.26, 25.71], [0.25, 3.5, 24.7], [-6.66, 4.73, 24.76], [-8.33, 4.11, 23.83], [0.32, 1.6, 23.88], [-9.53, 6.8, 23.75]], "relaxed_positions_A": [[-7.9, 8.58, 6.54], [-9.47, 9.96, 7.89], [-7.89, 6.9, 7.94], [-11.05, 4.4, 9.63], [-9.47, 7.48, 9.86], [-7.9, 6.0, 11.06], [-9.47, 8.47, 12.16], [-11.04, 4.99, 13.35], [-9.47, 6.89, 13.62], [-9.47, 4.4, 15.17], [-7.89, 7.48, 15.44], [-9.47, 5.97, 16.64], [-7.89, 8.48, 17.72], [-0.01, 0.02, 18.94], [-7.88, 6.88, 19.17], [-7.86, 9.33, 20.68], [-6.33, 7.44, 21.01], [-7.99, 5.94, 22.05], [-7.9, 3.59, 6.54], [-9.47, 4.97, 7.89], [-4.74, 6.9, 7.94], [-7.89, 4.4, 9.63], [-6.32, 7.48, 9.86], [-4.74, 6.0, 11.06], [-6.31, 8.47, 12.16], [-7.89, 4.99, 13.35], [-6.31, 6.89, 13.62], [-6.31, 4.4, 15.17], [-4.73, 7.48, 15.44], [-6.31, 5.97, 16.64], [-7.89, 3.46, 17.74], [-9.46, 4.97, 18.92], [-4.73, 6.87, 19.21], [-7.88, 4.28, 20.75], [-3.16, 7.43, 21.0], [-4.71, 6.01, 22.32], [-4.74, 3.59, 6.54], [-6.31, 4.97, 7.89], [-4.74, 1.91, 7.94], [-4.74, 4.4, 9.63], [-3.16, 7.48, 9.86], [-1.58, 6.0, 11.06], [-6.31, 3.48, 12.16], [-4.73, 4.99, 13.35], [-3.16, 6.89, 13.62], [-3.16, 4.4, 15.17], [-4.73, 2.49, 15.44], [-3.16, 5.97, 16.64], [-4.73, 3.49, 17.74], [-6.31, 4.96, 18.96], [-4.75, 1.92, 19.2], [-4.77, 4.4, 20.84], [-3.18, 2.51, 20.96], [-1.52, 6.12, 22.38], [1.57, 3.59, 6.54], [-0.0, 4.97, 7.89], [-11.05, 6.9, 7.94], [1.57, 4.4, 9.63], [-0.0, 2.49, 9.86], [-11.05, 6.0, 11.06], [0.0, 3.48, 12.16], [1.58, 4.99, 13.35], [0.0, 1.9, 13.62], [-9.47, 9.39, 15.17], [-11.04, 7.48, 15.44], [0.0, 0.98, 16.64], [1.57, 3.53, 17.72], [-0.01, 5.02, 18.99], [-11.05, 6.91, 19.13], [1.59, 4.43, 20.83], [-9.49, 7.51, 20.88], [-11.1, 6.08, 21.92], [-1.58, 3.59, 6.54], [-3.16, 4.97, 7.89], [-1.58, 1.91, 7.94], [-1.58, 4.4, 9.63], [-3.16, 2.49, 9.86], [-1.58, 1.01, 11.06], [-3.16, 3.48, 12.16], [-1.58, 4.99, 13.35], [-3.16, 1.9, 13.62], [0.0, 4.4, 15.17], [-1.58, 2.49, 15.44], [0.0, 5.97, 16.64], [-1.58, 3.52, 17.74], [-3.17, 4.99, 18.98], [-1.61, 1.94, 19.17], [-1.6, 4.5, 20.88], [0.02, 2.56, 20.89], [-1.57, 1.17, 22.18], [-3.94, 2.87, 36.72], [-4.92, 5.3, 35.87], [-1.38, 2.93, 35.87], [0.42, 3.51, 35.24], [-6.73, 4.73, 35.25], [-6.85, 6.58, 34.33], [2.12, 4.15, 34.33], [-3.16, 4.11, 34.24], [-4.17, 6.59, 33.42], [-0.57, 4.14, 33.42], [-7.88, 9.12, 33.64], [1.21, 4.73, 32.58], [-5.95, 6.0, 32.58], [-7.7, 5.38, 31.71], [1.38, 2.85, 31.72], [-3.95, 2.87, 31.75], [-4.95, 5.36, 30.88], [-1.37, 2.87, 30.88], [-8.68, 7.86, 30.87], [0.39, 3.49, 30.01], [-6.71, 4.74, 30.01], [-6.89, 6.64, 29.12], [2.14, 4.09, 29.12], [-3.16, 4.12, 29.13], [-4.15, 6.61, 28.3], [-0.59, 4.12, 28.29], [-7.88, 9.13, 28.36], [1.14, 4.73, 27.4], [-5.88, 5.99, 27.4], [-7.67, 5.41, 26.54], [1.34, 2.84, 26.51], [-3.95, 2.88, 26.55], [-4.92, 5.39, 25.66], [-1.39, 2.85, 25.72], [-8.64, 7.91, 25.98], [-1.33, 1.01, 24.91], [-5.02, 7.28, 24.87], [-6.66, 6.57, 23.98], [1.84, 4.22, 23.75], [-7.98, 8.96, 23.41], [-2.37, 5.37, 36.72], [-6.5, 2.81, 35.87], [0.19, 5.43, 35.87], [-1.16, 1.01, 35.24], [-5.15, 7.22, 35.25], [-8.43, 4.08, 34.33], [0.54, 1.66, 34.33], [-1.58, 6.6, 34.24], [-5.75, 4.09, 33.42], [-2.15, 1.64, 33.42], [-9.46, 6.62, 33.64], [-0.36, 2.24, 32.58], [-7.53, 3.51, 32.58], [-6.12, 7.88, 31.71], [-0.2, 0.36, 31.72], [-2.37, 5.36, 31.75], [-6.53, 2.87, 30.88], [0.21, 5.37, 30.88], [-10.26, 5.36, 30.87], [-1.19, 1.0, 30.01], [-5.13, 7.24, 30.01], [-8.46, 4.13, 29.13], [0.56, 1.61, 29.12], [-1.58, 6.61, 29.13], [-5.73, 4.12, 28.29], [-2.17, 1.62, 28.3], [-9.5, 6.58, 28.29], [-0.42, 2.24, 27.4], [-7.46, 3.5, 27.41], [-6.06, 7.9, 26.57], [-0.26, 0.35, 26.54], [-2.39, 5.35, 26.57], [-6.51, 2.91, 25.7], [0.15, 5.34, 25.7], [-10.3, 5.29, 25.74], [0.23, 3.52, 24.77], [-6.62, 4.7, 24.83], [-8.35, 4.12, 23.96], [0.34, 1.61, 23.92], [-9.53, 6.83, 23.79]], "largest_force_eV_per_A": 0.037}, "run_times": ["structure search with the learned potential PET-MAD and D3 (170 atoms): 280 s on 16 vCPUs (AMD EPYC).", "r²SCAN+rVV10 relaxation of a slab in our DFT code, 3 runs (80 to 170 atoms): 102 to 465 s each on 16 vCPUs (AMD EPYC).", "r²SCAN+rVV10 single point of a slab in our DFT code (170 atoms): 213 s on 60 vCPUs (Intel Xeon).", "r²SCAN+rVV10 single point of a slab in our DFT code, 2 runs (80 to 90 atoms): 89 to 168 s each on 16 vCPUs (AMD EPYC)."]}